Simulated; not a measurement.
{"formula": "LaNi3Pd2", "space_group": "P6/mmm", "property": "optical response and colour of a metal", "method": {"name": "r²SCAN", "program": "dft", "known_error": "In our tests on 21 metals, its reflectance near 633 nm missed the measured one by 4 percentage points in the median, but by 19 to 28 in copper, TiN and AuAl₂, and in an earlier test by 38 in VN."}, "notes": ["The spectrum is that of independent particles, without local fields or spin–orbit coupling. The free electrons' damping isn't calculated, but taken as 0.1 eV. The transitions between bands are smeared by 0.1 eV, and their lifetimes, which would smooth peaks and dips, are left out.", "A reflectance is a flat surface's at normal incidence, and the colour is that of its mirror reflection in daylight. They and ε are means over polarisations. The film is free-standing and has that mean ε, and the sunlight is AM1.5G. The sphere is far smaller than the wavelength, and a value for a range is a mean over photon energy.", "These are the figures of the magnetic order that is given, and can change much with that order. The plasma energy and colour can be far off if the moments are false. r²SCAN misplaces the f levels of La, so the transitions from or to them are unreliable.", "The lowest plasmon is taken as the first energy at which ε₁ rises through zero with an ε₂ under 2, or under 5 if that zero is sharp. The strongest peak of energy loss can lie far higher. Over 8 eV ε₁ often grazes zero, so the plasmon can be many eV wide, and another zero could have counted. Its energy hasn't been tested against measurement.", "The remaining notes are on the crystal's structure and ground state.", "r²SCAN can give a metal moments that are too large, or that the real one lacks, and can choose the wrong order."], "structure": {"cell": {"a": 5.121, "c": 4.218}, "sites": [["La", "1a", 0, 0, 0], ["Ni", "3g", 0.5, 0, 0.5], ["Pd", "2c", "1/3", "2/3", 0]], "relaxed_in": "r²SCAN", "starting_structure": "a calculated one from the Open Quantum Materials Database"}, "values": {"unscreened_plasma_energy_of_free_electrons_eV": 4.08, "least_unscreened_plasma_energy_over_polarisations_eV": 3.89, "polarisation_of_plasmon_and_onset": "along c", "lowest_plasmon_eV": 8.58, "interband_onset_eV": null, "reflectance_percent": {"450 nm": 57, "550 nm": 58, "633 nm": 60, "650 nm": 60}, "permittivity_at_633_nm": {"ε1": -2.8, "ε2": 22}, "interband_ε2": {"0.5 eV": 44, "0.75 eV": 30, "1 eV": 37, "1.25 eV": 34, "1.5 eV": 31, "2 eV": 22, "3 eV": 12, "5 eV": 6.5}, "plasmonic_quality_−ε1/ε2_at_633_nm": 0.12, "colour_CIELAB": {"L*": 81, "a*": 1, "b*": 2, "C*": 2}, "sunlight_absorbed_by_an_opaque_piece_percent": 39, "daylight_through_a_10_nm_film_percent": 22, "width_of_hyperbolic_range_eV": 0.0, "absorption_of_a_small_sphere_in_water_um2_per_um3": {"400 to 700 nm": 16, "700 to 1350 nm": 4.4}, "mean_interband_ε2_from_800_to_2500_nm": 34}, "ground_state": {"method": "r²SCAN", "program": "dft", "energy_above_hull_meV_per_atom": 87, "magnetic_order": "ferromagnetic"}, "notes_on_the_results": {"notes": ["The free electrons' plasma energy is 4.08 eV (3.9 across c and 4.4 along c). The plasmon is given for light polarised along c, where the crystal conducts best. That polarisation's ε₁ first rises through zero at 0.72 eV, but with an ε₂ of 39 that is too damped to count as a plasmon. The lowest zero that is sharp, or has little loss, is the plasmon at 8.58 eV.", "For light polarised along c, the ε₂ of the transitions between bands is already over 1 at 0.3 eV, the lowest energy that is looked at, so no onset is given. A clear window, in which it stays under 1 just above the plasmon, is looked for only where the plasmon lies under 5 eV.", "At 633 nm, by axis, ε is 1.7 + 25i across c and −12 + 18i along c. Depending on the polarisation, it reflects 56% across c and 67% along c, a contrast of 11 points.", "The absorption of a small sphere of it in water has no strong, clear peak between 0.5 and 5 eV, but rises to 84 μm² per μm³ by 5 eV. The sphere's plasmon needs ε₁ near −3.5 and a small ε₂.", "From 1.03 eV to 2.08 eV, ε₁ is negative for one polarisation and positive for another, and that is the widest of several such stretches. But to count as hyperbolic it has to be larger in size than ε₂ in both, and no such range is 0.05 eV wide. Within that stretch it comes nearest at 1.40 eV, where ε is 5.4 + 27i across c and −15 + 42i along c."]}, "run_times": {"this_property": ["r²SCAN single point with independent-particle optics (6 atoms, 1,200 k-points, 119 bands, k·p interpolation between the k-points, spin-polarised): 2.6 min on 4 vCPUs (Intel Xeon)."]}}